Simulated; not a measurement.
{"formula": "Tl2HfF6", "space_group": "P-3m1", "property": "orbital make-up of the electronic states", "method": {"name": "r²SCAN, with Löwdin's projections of the states", "program": "our DFT code", "known_error": "In our tests on 61 crystals, our DFT code and VASP agreed within 0.05 eV on a centre and 1 point on a share nine times in ten, but another choice of orbitals often changes a share by 10 to 60% of itself, and typically moves a centre by 0.1 eV, or by 0.3 for an early metal's d and 0.7 for a metal's p."}, "notes": ["Our DFT code projects the states on free atoms' orbitals, made orthogonal by Löwdin's method, and our own script averages over energy, so counts and shares are approximate.", "A shell's centre is the mean energy of the middle 80% of its filled states, over all its element's atoms, and its marks are the means around their 10% and 90% points. Its count includes its share of the bonds, so a formally empty shell has one too.", "What a shell has below the lowest energy that is counted, as in the 2s bands of N, O and F, is left out, so its count can be short.", "Energies are from the valence-band top, and states are counted down to −12 eV, or −17 for Tl 6s. A shell may have gaps between its marks, so its centre is a mean and needn't be a level. Weight in a distant band can pull a mark far out, and the centre too.", "The shares of the highest filled and the lowest empty state are means over any states that are degenerate with them. Those within 0.3 eV can differ, since a flatter band nearby can outweigh that state.", "The rest of the states lies in shells that aren't named, such as most elements' outer s, or in no orbital, as between the atoms. Most metals' empty p shells aren't projected on, so their neighbours' counts and shares take in part of that weight.", "These states are calculated without spin–orbit coupling, which would split Hf 5d and Tl 6p.", "The remaining notes are on the crystal's structure and ground state.", "The gap of a halide in r²SCAN is typically 25 to 35% too narrow, by our tests.", "With spin–orbit coupling a gap in r²SCAN is usually too narrow, so it needn't be nearer the real one than the gap without."], "caution": "The crystal's structure or ground state is in some doubt; see the notes after the results.", "values": {"filled_shells": {"Tl 6s": {"electrons_per_atom": 1.9, "centre_eV": -1.29, "lower_mark_eV": -4.2, "upper_mark_eV": -0.2}, "Tl 6p": {"electrons_per_atom": 0.4, "centre_eV": -2.92, "lower_mark_eV": -4.2, "upper_mark_eV": -1.2}, "Hf 5d": {"electrons_per_atom": 1.5, "centre_eV": -3.48, "lower_mark_eV": -4.2, "upper_mark_eV": -2.6}, "F 2p": {"electrons_per_atom": 5.6, "centre_eV": -2.4, "lower_mark_eV": -3.8, "upper_mark_eV": -1.4}}, "shares_within_0.3_eV_of_the_valence_band_top_percent": {"Tl 6s": 63, "F 2p": 33, "Tl 6p": 2, "Hf 5d": 1, "the rest": 1}, "shares_within_0.3_eV_of_the_conduction_band_bottom_percent": {"Tl 6p": 80, "F 2p": 4, "Hf 5d": 3, "Tl 6s": 1, "the rest": 12}, "shares_of_the_highest_filled_state_percent": {"Tl 6s": 63, "F 2p": 35, "Tl 6p": 1, "the rest": 1}, "shares_of_the_lowest_empty_state_percent": {"Tl 6p": 81, "F 2p": 3, "Hf 5d": 2, "the rest": 13}}, "structure": {"cell": {"a": 6.101, "c": 4.807}, "sites": [["Tl", "2d", "1/3", "2/3", 0.3332], ["Hf", "1a", 0, 0, 0], ["F", "6i", 0.1575, 0.8425, 0.7674]], "relaxed_in": "r²SCAN", "starting_structure": "a calculated one, made by putting other elements into a structure from the Materials Project or the Crystallography Open Database and relaxing it with the learned potential PET-OMat"}, "ground_state": {"method": "r²SCAN", "program": "our DFT code", "energy_above_hull_meV_per_atom": 10, "magnetic_order": "none"}, "notes_on_the_results": {"notes": ["The remaining notes are on the crystal's structure and ground state.", "The crystal lies 10 meV per atom above another structure of this formula, one built by analogy with a form of K₂HfF₆, in space group C2/c."]}, "run_times": {"this_property": ["Our DFT code, r²SCAN single point with density of states (9 atoms, 5×5×5 k-mesh, 1,452-point k-mesh for the density of states): 13 s on 16 vCPUs (Intel Xeon)."]}}